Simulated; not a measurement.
{"formula": "YHfRh", "space_group": "Imma", "property": "relaxed structure and formation energy", "method": {"name": "r²SCAN", "program": "dft", "known_error": "On alloys and other crystals with few anions or none in our tests, it missed measured formation enthalpies by 0.05 eV per atom and volumes by 1.5% on average. Its competing phases and elements may have used any of our builds. Put on one zero, their energies agreed within 0.13 meV per atom in nine of ten, but about one magnetic run in fifty ended in another state."}, "notes": ["A learned potential took the relaxation's first steps, and DFT finished it. No distortion of lower symmetry was looked for, except any that an order of spins or orbitals brings, so the crystal may be unstable against one.", "The values with spin–orbit coupling rest on a further run, with no atom moved. All the others leave it out.", "The hull is built from a list of measured and predicted phases of these elements, in the same method. Most of those were relaxed by a learned potential and then loosely by DFT, which in a few left the potential's cell as it was.", "In our tests the cohesive energies of 22 transition metals missed by 0.4 eV per atom on average, and a compound carries its elements' errors in proportion.", "The states at the Fermi level are averaged over about 0.1 eV.", "The formation energy is relative to hcp Y (ferromagnetic in r²SCAN, unlike the real metal; the moments lower that metal by about 40 meV per Y atom), hcp Hf and fcc Rh."], "structure": {"cell": {"a": 5.903, "b": 6.003, "c": 7.179}, "sites": [["Y", "4e", 0, 0.25, 0.6028], ["Hf", "4a", 0, 0, 0], ["Rh", "4c", 0.25, 0.25, 0.25]], "relaxed_in": "r²SCAN", "before_relaxation": {"source": "a calculated one from the Alexandria database", "space_group": "Imma", "cell": {"a": 5.89, "b": 6.026, "c": 7.242}, "sites": [["Y", "4e", 0, 0.25, 0.6044], ["Hf", "4a", 0, 0, 0], ["Rh", "4c", 0.25, 0.25, 0.25]]}}, "values": {"formation_energy_eV_per_atom": -0.59, "energy_above_hull_meV_per_atom": 84, "cohesive_energy_eV_per_atom": 5.9, "band_gap_eV": 0.0, "states_at_fermi_level_per_eV_per_atom": 0.79, "unenhanced_sommerfeld_coefficient_mJ_per_K2_per_mol_of_atoms": 1.86, "density_g_per_cm3": 9.67, "volume_Å3_per_atom": 21.2, "magnetic_order": "none", "formation_energy_with_spin_orbit_eV_per_atom": -0.593, "band_gap_with_spin_orbit_eV": 0.0, "states_at_fermi_level_with_spin_orbit_per_eV_per_atom": 0.79, "dimensions_of_bonding": 3, "is_polar": false, "nearest_neighbours_Å": {"Hf–Rh": 2.77, "Y–Rh": 2.93}, "neighbours": {"Y": "6 Rh (2 at 2.93 and 4 at 3.51 Å), 6 Hf (2 at 3.22 and 4 at 3.39 Å) and 4 Y (2 at 3.34 and 2 at 3.63 Å)", "Hf": "4 Rh at 2.77 Å, 2 Hf at 3.00 Å and 6 Y (2 at 3.22 and 4 at 3.39 Å) [icosahedron]", "Rh": "4 Hf at 2.77 Å, 6 Y (2 at 2.93 and 4 at 3.51 Å) and 2 Rh at 2.95 Å [distorted icosahedron]"}, "lowest_mixture_of_other_formulas": [{"formula": "Y7Rh3", "space_group": "Pnma", "share_of_atoms": 0.476, "formation_energy_eV_per_atom": -0.613, "structure_is_by_analogy": true}, {"formula": "Hf2Rh", "space_group": "I4/mmm", "share_of_atoms": 0.429, "formation_energy_eV_per_atom": -0.641, "structure_is_by_analogy": true}, {"formula": "HfRh", "space_group": "Cmcm", "share_of_atoms": 0.095, "formation_energy_eV_per_atom": -0.946, "structure_is_by_analogy": true}], "energy_above_that_mixture_meV_per_atom": 66}, "notes_on_the_results": {"notes": ["The crystal lies 84 meV per atom above another structure of this formula, one built by analogy with a form of TbRhSb, in space group Pnma. That structure has a formation energy of −0.674 eV per atom and 22.0 Å³ per atom, and is listed with 12 atoms in its primitive cell. On its own mesh of k-points, that structure's gap is zero in r²SCAN.", "No lower state came from starting with parallel or opposed spins."]}, "run_times": {"relaxation_and_ground_state": ["The learned potential PET-MAD, first guess at the structure, which DFT may not use (6 atoms): 22 s on 4 vCPUs (Intel Xeon).", "r²SCAN single point, 11 runs: from 8 s (6 atoms, 288 k-points, light settings) to 75 s (12 atoms, 144 k-points, spin-polarised, light settings) on 4 vCPUs (Intel Xeon), summing to 5.0 min.", "r²SCAN single point, 2 runs (12 atoms, 144 k-points, spin-polarised, light settings): 27 to 42 s each on 16 vCPUs (Intel Xeon).", "r²SCAN relaxation (6 atoms, 288 k-points, 6 steps): 19 s on 4 vCPUs (Intel Xeon).", "r²SCAN single point with band energies (6 atoms, 7×7×7 k-mesh, bands at 280 k-points): 7 s on 16 vCPUs (Intel Xeon).", "r²SCAN single point with density of states (6 atoms, 180 k-points, 1,440-point k-mesh for the density of states): 33 s on 4 vCPUs (Intel Xeon).", "r²SCAN+SOC single point with density of states (6 atoms, 180 k-points, 1,440-point k-mesh for the density of states): 35 s on 16 vCPUs (Intel Xeon).", "Together these used 54 vCPU-minutes."]}}